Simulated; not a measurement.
{"formula": "Zn2Ti2SnO7", "space_group": "Cmc2_1", "property": "Bader charges", "method": {"name": "r²SCAN, with Bader's analysis of the density", "program": "our DFT code", "known_error": "In our tests on over 100 crystals, our DFT code's and VASP's mean charges of an element differed by 0.01 e in the median, and by about 0.3 e at most, in perchlorates, where our DFT code's match a calculation with all the electrons."}, "notes": ["Sites are numbered by element in the order of the structure's list, and are given only where an element's atoms differ by 0.05 e or more.", "A Bader charge is not an oxidation state: in a salt it's usually smaller, and in an alloy it also counts how the atoms share the space.", "Our own script averages the atoms' charges, and gives any maximum of the density on a bond between two like atoms of a non-metal or metalloid to those atoms.", "The values leave out spin–orbit coupling.", "The remaining notes are on the crystal's structure and ground state.", "The gap in r²SCAN is typically 20 to 30% too narrow, by our tests."], "caution": "The crystal's structure or ground state is in some doubt; see the notes after the results.", "values": {"mean_charges_e": {"Zn": 1.34, "Ti": 2.22, "Sn": 1.52, "O": -1.24}, "charges_of_unlike_sites_e": {"O1": -1.3, "O2": -1.25, "O3": -1.2, "O4": -1.23}, "mean_basin_volumes_Å3": {"Zn": 10.5, "Ti": 8.4, "Sn": 20.6, "O": 15.1}}, "structure": {"cell": {"a": 14.022, "b": 7.134, "c": 6.563}, "sites": [["Zn", "8b", 0.1953, -0.001, 0], ["Ti", "8b", 0.1164, 0.3655, 0.2484], ["Sn", "4a", 0, 0.185, 0.7258], ["O", "4a", 0, 0.5111, 0.2429], ["O", "8b", 0.1118, 0.2232, 0.4772], ["O", "8b", 0.1163, 0.2227, 0.0284], ["O", "8b", 0.2302, 0.4872, 0.2507]], "relaxed_in": "r²SCAN", "starting_structure": "a calculated one from the Materials Project"}, "ground_state": {"method": "r²SCAN", "program": "our DFT code", "energy_above_hull_meV_per_atom": 112, "magnetic_order": "none"}, "notes_on_the_results": {"notes": ["The remaining notes are on the crystal's structure and ground state.", "The crystal's relaxation moved far from the starting structure."]}, "run_times": {"this_property": ["Our DFT code, r²SCAN single point with Bader charges (24 atoms, 128 k-points): 53 s on 16 vCPUs (Intel Xeon)."]}}